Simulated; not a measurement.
{"formula": "Ag3NpBr6Cl2", "space_group": "C2/m", "property": "band gap", "method": {"name": "HSE06, without phonons or spin–orbit coupling", "program": "dft", "known_error": "In our tests HSE06 left no gap in two magnets that are measured to have one of about 1 eV or more."}, "notes": ["The calculation keeps the crystal's symmetry, so it could miss a gap that needs orbitals or charges to order, or atoms to pair.", "The remaining notes are on the crystal's structure and ground state.", "A partly filled 5f shell has several states in r²SCAN, and a calculation can end in one that is up to 0.1 eV per atom above the lowest, with another gap and another ranking of the magnetic orders.", "The ground state's moments on neptunium are the spins alone, without the orbital moments that spin–orbit coupling brings. The real moments on neptunium, and their order, may be quite different, or they may vanish.", "Without a U, r²SCAN+rVV10 can turn an insulating oxide or halide with moments into a metal.", "r²SCAN+rVV10 can give a metal moments that are too large, or that the real one lacks, and can choose the wrong order."], "caution": "The crystal's structure or ground state is in some doubt; see the notes after the results.", "values": {"band_gap_eV": 0.0}, "structure": {"cell": {"a": 13.402, "b": 7.804, "c": 6.466, "beta": 101.59}, "sites": [["Ag", "2a", 0, 0, 0], ["Ag", "4f", 0.25, 0.25, 0.5], ["Np", "2d", 0, 0.5, 0.5], ["Br", "4i", 0.3633, 0, 0.767], ["Br", "8j", 0.1033, 0.2433, 0.754], ["Cl", "4i", 0.1569, 0, 0.2668]], "relaxed_in": "r²SCAN+rVV10", "starting_structure": "a calculated one from the Alexandria database"}, "ground_state": {"method": "r²SCAN+rVV10", "program": "dft", "energy_above_hull_meV_per_atom": 52, "band_gap_eV": 0.0, "band_gap_with_spin_orbit_eV": 0.0, "magnetic_order": "ferromagnetic", "kind_of_order_is_decided_in_this_method": false}, "notes_on_the_results": {"notes": ["Neither spin has a gap at the Fermi level in HSE06.", "The remaining notes are on the crystal's structure and ground state.", "The magnetic order is undecided, since the lowest states are too close to rank with confidence.", "The ground state's Fermi level lies about 0.4 eV below a gap of about 0.6 eV, with 1 hole between them for every 12 atoms. r²SCAN puts the filled 5f levels of neptunium too high and the empty ones too low, which can close a gap, and then makes its magnetic order unreliable."]}, "run_times": {"this_property": ["HSE06 single point with band energies (12 atoms, 50 k-points, bands at 9 k-points, spin-polarised): 24 min on 16 vCPUs (Intel Xeon).", "HSE06 single point with band energies (12 atoms, 50 k-points, bands at 9 k-points, spin-polarised): 11 min on 32 vCPUs (Intel Xeon).", "PBEsol+U single point, 3 runs (12 atoms, 9 k-points, spin-polarised): 15 s to 1.7 min each on 4 vCPUs (Intel Xeon), summing to 2.4 min.", "PBEsol+U search for the lowest filling of the orbitals (12 atoms, 9 k-points, spin-polarised, light settings): 2.9 min on 4 vCPUs (Intel Xeon).", "Together these used 13 vCPU-hours."]}}